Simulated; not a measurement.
{"formula": "RaCe2Mn2O7", "space_group": "I4/mmm", "property": "Bader charges", "method": {"name": "r²SCAN+U (U = 1 eV on Ce and 1.7 eV on Mn), with Bader's analysis of the density", "program": "our DFT code", "known_error": "In our tests on over 100 crystals, our DFT code's and VASP's mean charges of an element differed by 0.01 e in the median, and by about 0.3 e at most, in perchlorates, where our DFT code's match a calculation with all the electrons."}, "notes": ["A Bader charge is not an oxidation state: in a salt it's usually smaller, and in an alloy it also counts how the atoms share the space.", "Our own script averages the atoms' charges, and gives any maximum of the density on a bond between two like atoms of a non-metal or metalloid to those atoms.", "Electrons between the atoms, as in an electride, count as an atom's unless the density has a maximum there.", "The values leave out spin–orbit coupling.", "The remaining notes are on the crystal's structure and ground state.", "Nearly all the compounds of Ra from which the hull is built are copies of like elements' compounds, so a missing competing phase is likelier than usual.", "r²SCAN+U can choose the wrong magnetic order, or give one to a crystal that really has none."], "caution": "The crystal's structure or ground state is in some doubt; see the notes after the results.", "values": {"mean_charges_e": {"Ra": 1.6, "Ce": 2.15, "Mn": 1.73, "O": -1.34}, "mean_basin_volumes_Å3": {"Ra": 23.5, "Ce": 17.4, "Mn": 7.9, "O": 12.7}}, "structure": {"cell": {"a": 3.971, "c": 20.673}, "sites": [["Ra", "2a", 0, 0, 0], ["Ce", "4e", 0, 0, 0.1826], ["Mn", "4e", 0, 0, 0.3993], ["O", "2b", 0, 0, 0.5], ["O", "4e", 0, 0, 0.291], ["O", "8g", 0, 0.5, 0.1106]], "relaxed_in": "r²SCAN+U (U = 1 eV on Ce and 1.7 eV on Mn)", "starting_structure": "a guess, made by putting other elements into another crystal's structure, with its cell estimated from like compounds, by learned potentials and a fit to DFT's volumes"}, "ground_state": {"method": "r²SCAN+U", "program": "our DFT code", "energy_above_hull_meV_per_atom": 67, "magnetic_order": "ferromagnetic", "kind_of_order_is_decided_in_this_method": false}, "notes_on_the_results": {"notes": ["The remaining notes are on the crystal's structure and ground state.", "The search of magnetic orders also led to another form, with space group C2 and 13.90 Å³ per atom, which is 15 meV per atom lower, and which the energy above the hull doesn't count.", "An order of the f orbitals shifts atoms by up to 0.07 Å, which is averaged out in the structure that is given.", "The crystal comes out as a metal with its U, which suits insulators: a U favours moments, and an order of charges or orbitals that would open a gap can be missed."]}, "run_times": {"this_property": ["Our DFT code, r²SCAN+U single point with Bader charges (12 atoms, 540 k-points, spin-polarised): 3.2 min on 16 vCPUs (Intel Xeon)."]}}